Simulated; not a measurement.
{"formula": "Y3AlO6", "space_group": "Cmc2_1", "property": "point defect", "of": {"defect": "Mg on Al's site"}, "method": {"name": "r²SCAN supercell at one k-point, searched from several starting structures in PBEsol, corrected for its size, and set against HSE06's band edges", "program": "VASP 6.6.1, with our DFT code for the band edges and the permittivity, and pydefect 0.10.1 for the correction", "known_error": "Twenty-four acceptors' levels were 0.26 eV from measured ones on average, and mostly too deep, and localised holes were up to 0.8 eV too deep; formation energies were 0.5 eV off for Schottky and Frenkel pairs, nearly all in halides, and a like calculation of neutral oxygen vacancies was 0.8 eV off."}, "notes": ["Charges from +1 to −1 were calculated, in a supercell of 80 atoms whose images lie 10.3 Å apart. There, at one mean-value k-point, away from Γ, VASP relaxed twelve defect structures with PBEsol, and then, with r²SCAN, the best at each charge that the defect held. A relaxation stops, often at its first step in the second functional, once it is predicted to gain under 4 meV more in the first or 8 meV in the second, and that gain is counted. One that runs out of steps may have up to 50 meV left. The size correction (after Kumagai and Oba) uses a static permittivity of 12.8 to 13.7 by axis.", "The remaining notes are on the crystal's structure and ground state.", "The gap in r²SCAN is typically 20 to 30% too narrow, by our tests."], "caution": "Some of these results are doubtful; see the notes after them.", "values": {"host_band_gap_eV": 6.08, "stable_charges": [0, -1], "further_charges_may_be_stable": true, "transition_levels": [{"charges": "0/-1", "above_valence_band_eV": 1.1, "below_conduction_band_eV": 4.98, "kind": "hole localised at the defect"}], "formation_energy_with_fermi_level_at_valence_band_top_eV": {"0": 1.73, "-1": 2.83}, "formation_energy_with_fermi_level_in_mid_gap_eV": -0.21, "growth_for_these_energies": {"favours_the_defect": "most", "chemical_potentials_from_elements_at_0_K_eV": {"Mg": -4.85, "Al": -6.86}, "in_equilibrium_with": ["the phases into which the crystal would decompose, in its place", "O₂ gas at 1000 K and 1 bar", "solid Y₂O₃ from the Materials Project", "solid YAlO₃ from the Materials Project", "solid MgO from the Materials Project"]}, "unpaired_electrons": {"0": 1, "-1": 0}, "capture_of_a_carrier": {"charge_before": 0, "captures": "electron", "zero_phonon_line_eV": 4.98, "relaxation_energy_eV": 1.59, "mean_phonon_energy_meV": 54, "huang_rhys_factor": 29.3, "classical_barrier_to_nonradiative_capture_eV": 1.81, "emission_peak_if_radiative_eV": 3.39, "emission_width_at_300_K_eV": 0.78}}, "structure": {"cell": {"a": 8.818, "b": 11.051, "c": 5.355}, "sites": [["Y", "4a", 0, 0.1032, 0], ["Y", "8b", 0.1927, 0.3941, 0.0447], ["Al", "4a", 0, 0.3056, 0.5813], ["O", "4a", 0, 0.2864, 0.2539], ["O", "4a", 0, 0.4548, 0.7065], ["O", "8b", 0.153, 0.238, 0.7453], ["O", "8b", 0.1605, 0.0157, 0.2738]], "relaxed_in": "r²SCAN", "starting_structure": "a calculated one from the Materials Project"}, "ground_state": {"method": "r²SCAN", "program": "our DFT code", "energy_above_hull_meV_per_atom": 15, "magnetic_order": "none"}, "notes_on_the_results": {"notes": ["Aligned by the mean electrostatic potential, HSE06's valence-band top lies 0.76 eV below r²SCAN's, and its conduction-band bottom 0.21 eV above r²SCAN's, whose gap is 5.10 eV with the supercell's settings. Unless it is said below, a deep level stays put while those edges move, so its depth changes by that edge's shift.", "At the level (0/−1) the hole is localised on a pair of O that were 2.80 Å apart. Its energy is taken from the orbital that it empties, in the distorted cell with that orbital filled, since r²SCAN would spread it out, and moves with the valence-band top from r²SCAN to HSE06. It isn't known whether the defect can turn positive, since no starting structure put a second hole into the first one's distortion.", "At a charge of −1, it has 4 O at 1.92 to 1.95 Å, where Al had 4 O at 1.77 Å. At a charge of 0 the defect has the localised hole. It is shared by two O, which close from 2.80 to 2.31 Å and hold 51% and 34% of its orbital.", "These energies put the crystal 15 meV per atom above its competing phases of other formulas, which is within the functional's error, so it is taken as level with them, which narrows the chemical potentials' range or fixes them.", "At a charge of 0 the defect can capture an electron from the conduction-band bottom, which frees 4.98 eV. The atoms then move, by 3.3 amu^½ Å in mass-weighted distance, and give 1.59 eV to phonons, so the emission peaks at 3.39 eV. Of that relaxation, 0.37 eV is the correction for the cell's size, mostly for the ions' polarisation beyond it. The motion and its forces are only those within the cell. By the forces that set off that motion, the phonons' mean energy is 54 meV, and so the Huang–Rhys factor is 29. That makes the band 0.69 eV wide at half its height in the cold, and 0.78 eV at 300 K. The two states' parabolas cross 1.8 eV up, which is the classical barrier to capture without light. Any error in HSE06's gap passes into these energies. Stiff modes rule the phonons' mean energy, so the Huang–Rhys factor is a lower bound. The electron is taken from its band's edge, though by this method it first traps itself in this crystal, by 0.61 eV, which would lower the zero-phonon line by as much. In our tests in GaN, this method's emission peaks were 0.15 to 0.9 eV too low.", "By this method a hole also traps itself in the perfect crystal, by 0.62 eV, so no more than the rest of its depth binds it to the defect.", "With the Fermi level at the valence-band top, the formation energy is 2.79 eV at a charge of +1. By these runs that charge is never stable, and in a larger cell the defect may not keep it.", "O₂ is taken as no richer than at 1000 K and 1 bar, and all else is at 0 K. With the Fermi level less than 3.25 eV below the conduction-band bottom its energy is below zero, so it would form until it had pushed the Fermi level back.", "Only the nearest neighbours are listed, so longer bonds may be left out. HSE06 often makes so wide a gap too narrow, by a few tenths of an eV or, in the widest, by over 2 eV, so levels may lie further from one edge or both than is given, and one just inside the true gap may be missed. The edges' error also passes into the formation energies of charged states, and of those with a shallow or localised carrier.", "The remaining notes are on the crystal's structure and ground state.", "Learned potentials relaxed some other structures of this formula and put them higher, and DFT didn't calculate them, so one may still be lower."]}, "run_times": {"this_property": ["Our DFT code, r²SCAN single point (20 atoms, 48 k-points): 19 s on 4 vCPUs (Intel Xeon Platinum 8488C).", "Our DFT code, HSE06 single point with band energies (20 atoms, 36 k-points, bands at 5 k-points): 1.9 min on 16 vCPUs (AMD EPYC).", "Our DFT code, r²SCAN single point with band energies (20 atoms, 90 k-points, bands at 4 k-points): 14 s on 4 vCPUs (AMD EPYC 9R45).", "Our DFT code, r²SCAN DFPT Γ-point phonons, permittivity and Born charges with their ground state (20 atoms, 48 k-points, further k-points of its own for the field's response): 39 s on 16 vCPUs (AMD EPYC).", "pydefect, finite-size charge corrections, 20 runs: 2 to 4 s each on 4 vCPUs, summing to 47 s.", "Its runs, timed or not, include those on the perfect crystal, and any on an element, but not those behind its hull of competing phases."]}}